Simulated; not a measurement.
{"step": "TiCl* + H* → Ti* + HCl*", "face": "TiSi(210)", "about": "Part of a network of reactions for the thermal atomic layer deposition of TiSi on itself. The slab was cut from the crystal at rev-vdW-DF2's lattice (a = 6.520, b = 3.632, c = 4.994 Å), and is 8.2 Å thick, with its lowest 56% of atoms held and Si outermost. In rev-vdW-DF2 it had the lowest surface energy of 38 endings of 9 low-index faces that aren't polar, each in its smallest cell, at chemical potentials midway between those of the film's equilibria with its two neighbouring solids. In rev-vdW-DF2's tests of this slab with Cl, CO and an adatom, a finer k-mesh than the energies' moved an energy of adsorption by up to 0.005 eV (0.3%), a wider cell (where the site was the same) by 0.006 eV (0.4%), and more held layers by 0.03 eV (1.6%), where the percentages are of those energies' mean size.", "method": "Plane-wave PAW DFT in our DFT code. rev-vdW-DF2 made the structures and vibrations, from starts that learned potentials proposed, and r²SCAN+rVV10, optB88-vdW and RPBE are single points on those structures. optB88-vdW is close kin to rev-vdW-DF2, so their agreement shows little, and RPBE has no dispersion, so it binds large fragments too weakly. A star marks what is adsorbed. Each fragment is alone in its cell on a clean face, where a film that grows is crowded and rough. Energies are electronic, with no zero-point energy unless they say so. The slab is Ti32Si32, with its lowest 36 atoms held, in a cell of 0.97 nm² by 25 Å, with a dipole correction. Its k-mesh is 2×2 shifted for structures and 3×3 shifted for energies, which are extrapolated from a Gaussian smearing of 0.2 eV. Each energy had a search for lower electronic states. rev-vdW-DF2's also tested for a magnet, and the other methods have spin only where it found one. Wavenumbers are with the slab held still, so by the reduced mass the stretch of a bond to one of its atoms is too low, by up to about half where that atom is much the lighter. Reactants and products are each at their lowest found, and apart, from runs that aren't among those timed here. Atoms count as bonded within 1.22 times the sum of their covalent radii plus 0.1 Å, and hollows of different stacking aren't told apart.", "search": "The learned potential PET-MAD began 36 scans and 80 guesses with the bonds half made, and refined the lowest, which it also tried at 24 other places. Another learned potential climbed from 32 copies of the lowest tops. DFT tried 3 of the lowest paths, and a lower one may exist. Moves between sites and conformers are taken to be faster than the step. One calculator jumped between all these structures, which is the likely cause of any warning on its trajectory's energy.", "known_errors": ["Against 15 barriers of small molecules on Ru, Rh, Ir and NiAl, derived from measurements (three are those of functionals that match molecular beams, one of them RPBE), the mean absolute error was 0.41 eV (46% of the mean size) in rev-vdW-DF2, 0.50 (55%) in r²SCAN+rVV10, 0.35 (39%) in optB88-vdW and 0.16 (18%) in RPBE. On average rev-vdW-DF2 put the 7 from the gas 0.56 eV (77%) too low, the 5 splittings on the surface 0.29 eV (31%) too low and the 3 recombinations 0.28 eV (22%) too high. In rev-vdW-DF2, 29 differences between them of over 0.2 eV (0.87 on average) were 58% off, and 86% had the right sign. So rev-vdW-DF2 missed our pass mark (0.2 eV and 25%, with differences under 50% off and 85% right in sign). RPBE met it. Trends between faces are barely tested. No measured case had a halogen, a precursor or a large ligand, or was on Mo or a silicide.", "In all 26 whole reactions that were checked against tabulated enthalpies (of metal halides, carbonyls and RuO₄), all four methods put the way from the gaseous precursor to the film too far uphill, by a mean 1.6 to 1.9 eV a molecule (47% to 57% of the mean size). Their spread doesn't show this error, and how it's shared among the steps is unknown.", "A random 162 steps were searched again on PET-MAD alone, about three times as hard and from another seed. In rev-vdW-DF2 its top was over 0.1 eV lower (about 14% of a typical barrier) in 24, and that much higher in 11. Only 10 of the lower ones were converged saddles that lead to the products, and those were at most 0.5 eV lower.", "As a test of the program alone, VASP made r²SCAN+rVV10 single points on the same structures for 1099 steps of smaller fragments without spin. Its barriers differed from our DFT code's by a mean 0.004 eV (0.6% of their mean size), and by at most 0.03."], "outcome": "In DFT a rough band between a minimum of the reactants and one of the products showed no saddle above both, so the top is the highest minimum on it.", "top_above_the_reactants_eV": {"rev-vdW-DF2": 2.47, "r²SCAN+rVV10": 2.61, "optB88-vdW": 2.48, "RPBE": 2.2, "range": "0.41 eV, 17% of their mean size (0.14 eV without RPBE)"}, "reaction_energy_eV": {"rev-vdW-DF2": 2.3, "r²SCAN+rVV10": 2.42, "optB88-vdW": 2.32, "RPBE": 2.18, "range": "0.24 eV, 10% of their mean size (0.12 eV without RPBE)", "signs": "agree"}, "rates": {"about": "By transition-state theory, at kT/h over the highest in free energy of the top and the two sides, with no tunnelling, diffusion or count of equivalent paths. Where two fragments meet, a constant is per site, and is to be multiplied by both coverages. The adsorbate's atoms vibrate harmonically on a rigid slab, with imaginary modes and those under 50 cm⁻¹ raised to that, which understates the entropy of what is loosely bound.", "°C": [200, 300, 400], "forward": {"rev-vdW-DF2_zero_point_change_to_the_top_eV": -0.01, "rev-vdW-DF2_prefactor_over_the_top_at_300_°C_per_s": "4.8e+14", "log10_rate_constant_per_s": {"rev-vdW-DF2": [-11.6, -6.9, -3.6], "r²SCAN+rVV10": [-13.1, -8.1, -4.6], "optB88-vdW": [-11.8, -7.0, -3.7], "RPBE": [-9.3, -5.0, -2.0], "range": [3.8, 3.1, 2.6], "range_without_RPBE": [1.5, 1.2, 1.0]}}, "backward": {"rev-vdW-DF2_zero_point_change_to_the_top_eV": -0.03, "rev-vdW-DF2_prefactor_over_the_top_at_300_°C_per_s": "3.4e+13", "log10_rate_constant_per_s": {"rev-vdW-DF2": [11.9, 12.2, 12.5], "r²SCAN+rVV10": [11.7, 12.1, 12.4], "optB88-vdW": [12.0, 12.3, 12.6], "RPBE": [13.0, 13.1, 13.1], "range": [1.3, 1.0, 0.7], "range_without_RPBE": [0.3, 0.2, 0.2]}}}, "in_rev-vdW-DF2": {"apart": {"TiCl*": "Ti to 2 Si and 3 Ti; Cl to 1 Ti", "H*": "H to 1 Si and 2 Ti", "Ti*": "Ti to 3 Si and 2 Ti", "HCl*": "Cl to 1 Ti"}, "along_the_path": {"before": {"eV_against_the_top_on_the_structures_mesh": -2.02, "parting_Ti1–Cl2_Å": 2.34, "forming_Cl2–H3_Å": 2.83, "bonded": "Ti to 2 Si and 2 Ti; Cl to 1 Ti; H to 1 Si and 2 Ti"}, "top": {"eV_against_the_top_on_the_structures_mesh": 0.0, "parting_Ti1–Cl2_Å": 5.09, "forming_Cl2–H3_Å": 1.32, "bonded": "Ti to 3 Si and 2 Ti"}, "after": {"eV_against_the_top_on_the_structures_mesh": 0.0, "parting_Ti1–Cl2_Å": 5.09, "forming_Cl2–H3_Å": 1.32, "bonded": "Ti to 3 Si and 2 Ti"}}, "at_the_top": {"bonds_to_the_slab_Å": {"Ti1–Si(s)": [2.52, 2.83, 3.08], "Ti1–Ti(s)": [2.58, 2.65]}, "own_bonds_Å": {"Cl2–H3": 1.32}, "bader_charge_e": 0.59, "bader_charges_e": {"Ti1": 0.7, "Cl2": -0.36, "H3": 0.25}, "work_function_eV": {"clean": 4.59, "with_it": 4.25}, "d_band_centre_of_the_bonded_atoms_when_clean_eV": 1.05, "moment_of_the_cell_μB": 1.56, "largest_move_of_a_slab_atom_Å": 0.23, "wavenumbers_cm-1": "13i 32 62 91 105 232 240 289 2425", "structure_Å": "Ti1 0.00 0.00 1.25; Cl2 -2.22 4.22 3.02; H3 -2.22 4.04 1.71; Si(s) -0.66 -1.19 -0.87; Ti(s) 1.64 0.01 -0.84; Ti(s) -1.28 1.41 -0.49; Si(s) 1.01 2.36 0.06; Si(s) -2.79 -0.65 0.11"}}, "run_times": ["a search for a fragment's poses with the learned potential PET-MAD (66 atoms): 82 s on 16 vCPUs (Intel Xeon).", "a search for a step's saddles with the learned potential PET-MAD (67 atoms): 1,922 s on 16 vCPUs (AMD EPYC).", "rev-vdW-DF2 search for a saddle and its ends in our DFT code, with the learned potential PET-MAD choosing the steps, 2 runs (67 atoms): 308 to 1,358 s each on 16 vCPUs (AMD EPYC, Intel Xeon).", "rev-vdW-DF2 relaxation of a slab in our DFT code (64 atoms): 52 s on 16 vCPUs (Intel Xeon).", "rev-vdW-DF2 single point on a slab in our DFT code, with a search for lower electronic states, 3 runs (64 to 67 atoms): 60 to 376 s each on 16 vCPUs (AMD EPYC, Intel Xeon).", "r²SCAN+rVV10 single point on a slab in our DFT code, with a search for lower electronic states, 2 runs (64 to 67 atoms): 342 to 346 s each on 16 vCPUs (AMD EPYC, Intel Xeon).", "optB88-vdW single point on a slab in our DFT code, with a search for lower electronic states, 2 runs (64 to 67 atoms): 72 to 221 s each on 16 vCPUs (AMD EPYC, Intel Xeon).", "RPBE single point on a slab in our DFT code, with a search for lower electronic states, 2 runs (64 to 67 atoms): 32 to 172 s each on 16 vCPUs (AMD EPYC, Intel Xeon).", "searches for saddles and their ends with a learned potential, and not DFT (67 atoms): 17 s on one shared H100.", "rev-vdW-DF2 force constants of an adsorbate by finite differences in our DFT code (67 atoms): 553 s on 16 vCPUs (Intel Xeon)."]}